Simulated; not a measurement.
{"formula": "Cs3BiSc2Te6", "space_group": "C2/m", "property": "orbital make-up of the electronic states", "method": {"name": "r²SCAN+rVV10, with Löwdin's projections of the states", "program": "our DFT code", "known_error": "In our tests on 61 crystals, our DFT code and VASP agreed within 0.05 eV on a centre and 1 point on a share nine times in ten, but another choice of orbitals often changes a share by 10 to 60% of itself, and typically moves a centre by 0.1 eV, or by 0.3 for an early metal's d and 0.7 for a metal's p."}, "notes": ["Our DFT code projects the states on free atoms' orbitals, made orthogonal by Löwdin's method, and our own script averages over energy, so counts and shares are approximate.", "A shell's centre is the mean energy of the middle 80% of its filled states, over all its element's atoms, and its marks are the means around their 10% and 90% points. Its count includes its share of the bonds, so a formally empty shell has one too.", "Energies are from the valence-band top, and states are counted down to −17 eV. A shell may have gaps between its marks, so its centre is a mean and needn't be a level. Weight in a distant band can pull a mark far out, and the centre too.", "The shares of the highest filled and the lowest empty state are means over any states that are degenerate with them. Those within 0.3 eV can differ, since a flatter band nearby can outweigh that state.", "The rest of the states lies in shells that aren't named, such as most elements' outer s, or in no orbital, as between the atoms. Most metals' empty p shells aren't projected on, so their neighbours' counts and shares take in part of that weight.", "The empty d shell of Cs isn't projected on, so the other atoms' shares take in part of that weight.", "The d shell of Sc is wide enough to take in part of the neighbours' states, so its weight in the filled states can be too high.", "These states are calculated without spin–orbit coupling, which would split Bi 6p, Cs 5p and Te 5p.", "The remaining notes are on the crystal's structure and ground state.", "Without spin–orbit coupling, the gap in r²SCAN+rVV10 of a compound of Pb, Bi or Po can be far wider than the real one, as it is in PbTe and Bi₂Te₃.", "With spin–orbit coupling a gap in r²SCAN+rVV10 is usually too narrow, so it needn't be nearer the real one than the gap without."], "structure": {"cell": {"a": 7.661, "b": 13.26, "c": 9.145, "beta": 106.19}, "sites": [["Cs", "2a", 0, 0, 0], ["Cs", "4g", 0, 0.3391, 0], ["Bi", "2d", 0, 0.5, 0.5], ["Sc", "4h", 0, 0.1673, 0.5], ["Te", "4i", 0.2115, 0, 0.6834], ["Te", "8j", 0.2367, 0.3253, 0.6859]], "relaxed_in": "r²SCAN+rVV10", "starting_structure": "a calculated one from the Alexandria database"}, "values": {"filled_shells": {"Cs 5p": {"electrons_per_atom": 6.0, "centre_eV": -8.8, "lower_mark_eV": -9.4, "upper_mark_eV": -8.5}, "Bi 6s": {"electrons_per_atom": 2.0, "centre_eV": -10.37, "lower_mark_eV": -11.9, "upper_mark_eV": -4.0}, "Bi 6p": {"electrons_per_atom": 2.5, "centre_eV": null, "lower_mark_eV": null, "upper_mark_eV": -1.6}, "Sc 3d": {"electrons_per_atom": 1.6, "centre_eV": -1.6, "lower_mark_eV": null, "upper_mark_eV": -0.7}, "Te 5s": {"electrons_per_atom": 1.8, "centre_eV": -10.09, "lower_mark_eV": -10.9, "upper_mark_eV": -8.4}, "Te 5p": {"electrons_per_atom": 4.8, "centre_eV": -1.57, "lower_mark_eV": -3.1, "upper_mark_eV": -0.4}}, "shares_within_0.3_eV_of_the_valence_band_top_percent": {"Te 5p": 90, "Sc 3d": 3, "Bi 6s": 2, "Bi 6p": 1, "the rest": 3}, "shares_within_0.3_eV_of_the_conduction_band_bottom_percent": {"Sc 3d": 76, "Bi 6p": 5, "Te 5p": 5, "Te 5s": 1, "the rest": 14}, "shares_of_the_highest_filled_state_percent": {"Te 5p": 90, "Bi 6s": 4, "Sc 3d": 2, "Bi 6p": 1, "the rest": 3}, "shares_of_the_lowest_empty_state_percent": {"Sc 3d": 62, "Te 5p": 5, "the rest": 33}}, "ground_state": {"method": "r²SCAN+rVV10", "program": "our DFT code", "energy_above_hull_meV_per_atom": 5, "magnetic_order": "none"}, "notes_on_the_results": {"notes": ["Part of Bi 6p lies far down, among the s bands, which pull its lower mark down to −8.9 eV, and can pull its centre too, which comes out at −3.34 eV, so neither is given as a value.", "Part of Sc 3d lies far down, among the s bands, which pull its lower mark down to −6.1 eV, so that isn't given as a value.", "The highest energy at which Cs 5p holds most of the states is −8.36 eV, and the next band begins 4.90 eV above that."]}, "run_times": {"this_property": ["Our DFT code, r²SCAN+rVV10 single point with density of states (12 atoms, 48 k-points, 567-point k-mesh for the density of states): 44 s on 16 vCPUs (AMD EPYC)."]}}